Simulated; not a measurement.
{"formula": "Hf3In", "space_group": "Pm-3m", "property": "electron–phonon coupling and superconductivity", "method": {"name": "Harmonic phonons and their coupling to the electrons by linear response in PBEsol, with spin–orbit coupling, and then the isotropic Eliashberg equations, with an assumed μ* of 0.13, the conventional value (arXiv:cond-mat/9604124), which we take at the phonons' root mean square energy", "program": "dft", "known_error": "In our tests on 11 heavy superconductors it gave 0.4 to 3.4 times the measured transition temperatures, and typically 0.8 times."}, "notes": ["The mesh of phonons stands for a supercell 13 Å wide. The electrons' smearing of 0.4 eV, with which the phonons were calculated, can hide a weak charge-density wave. For the sums over the Fermi surface, the phonons and their coupling were interpolated onto a much denser mesh.", "A transition temperature of zero means that none was found down to 0.1 K.", "It's in PBEsol since we don't run r²SCAN's linear response with spin–orbit coupling."], "caution": "Some of these results are doubtful; see the notes after them.", "structure": {"cell": {"a": 4.413}, "sites": [["Hf", "3c", 0, 0.5, 0.5], ["In", "1a", 0, 0, 0]], "relaxed_in": "r²SCAN", "starting_structure": "a calculated one from the Alexandria database"}, "values": {"electron_phonon_coupling_lambda": 0.35, "lambda_by_the_element_that_moves": {"Hf": 0.29, "In": 0.06}, "three_lowest_branches_share_of_lambda_percent": 36, "most_strongly_coupled_share_of_the_zone_that_gives_half_of_lambda_percent": 37, "superconducting_temperature_K": 0.0, "superconducting_temperature_at_other_mu_star_K": {"0.10": 0.23, "0.16": 0}, "superconducting_temperature_anisotropic_K": 0.0, "sommerfeld_coefficient_with_phonon_enhancement_mJ_per_K2_per_mol_of_formula_units": 9.0, "states_of_both_spins_at_fermi_level_per_eV_per_atom": 0.7, "plasma_energy_eV": 3.6, "root_mean_square_fermi_speed_1e6_m_per_s": 0.39, "coupling_weighted_logarithmic_mean_phonon_energy_meV": 12, "coupling_weighted_root_mean_square_phonon_energy_meV": 13, "lambda_times_mean_square_phonon_energy_meV2": 61, "phonon_energy_below_which_half_of_lambda_lies_meV": 13, "highest_phonon_energy_meV": 20}, "ground_state": {"method": "r²SCAN", "program": "dft", "energy_above_hull_meV_per_atom": 0, "magnetic_order": "none"}, "notes_on_the_results": {"notes": ["The values aren't for the structure given, but for the one to which it relaxes again in PBEsol without spin–orbit coupling, where its volume is 2.9% smaller.", "With an eighth of the points on the mesh for the Fermi surface, λ comes out within 1%. The full mesh's density of states is within 3% of the converged one. The phonons' own mesh wasn't refined. The phonons were calculated directly at none of the wavevectors that would double the primitive cell, so an instability there could be missed."]}, "run_times": {"this_property": ["PBEsol single point (4 atoms, 5×5×5 k-mesh): 3 s on 4 vCPUs (Intel Xeon).", "PBEsol relaxation, 2 runs (4 atoms): 7 s (500 k-points, 5 steps) and 17 s (2,916 k-points, 4 steps) on 4 vCPUs (Intel Xeon).", "PBEsol+SOC DFPT electron–phonon coupling with its ground state, Boltzmann resistivity and Eliashberg equations (4 atoms, 9×9×9 k-mesh, 3×3×3 q-mesh, 20×20×20 fine k- and q-mesh): 8.3 min on 60 vCPUs (Intel Xeon).", "Together these used 8.3 vCPU-hours."]}}